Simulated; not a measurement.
{"formula": "Ag2BeGeSe4", "space_group": "I-4", "property": "Raman spectrum", "method": {"name": "harmonic modes at Γ, from force constants, Born charges and Raman tensors by perturbation theory in r²SCAN, with Placzek's formula for a powder's areas at 532 nm and 300 K, off resonance", "program": "The DFT code, with our own scripts for the modes, their symmetries and their areas", "known_error": "In our tests on 40 insulators, half of 110 measured Raman lines were met within 1.4%, and nine in ten within 7%; the line of largest area was the one that is measured strongest in 8 of 10 crystals (whose spectra we took from memory), and no efficiency was set against a measured one."}, "notes": ["Strongest means of largest area. Widths aren't calculated, and a narrow line may stand taller.", "Stability away from Γ wasn't calculated.", "The remaining notes are on the crystal's structure and ground state.", "r²SCAN puts Cu's and Ag's filled d levels too high, so such a compound's gap is typically 0.6 to 1.1 eV too narrow, and can close."], "caution": "Some of these results are doubtful; see the notes after them.", "structure": {"cell": {"a": 5.937, "c": 10.444}, "sites": [["Ag", "2a", 0, 0, 0], ["Ag", "2c", 0, 0.5, 0.25], ["Be", "2b", 0, 0, 0.5], ["Ge", "2d", 0, 0.5, 0.75], ["Se", "8g", 0.2022, 0.2414, 0.6183]], "relaxed_in": "r²SCAN", "starting_structure": "a calculated one from the Alexandria database"}, "values": {"lines_allowed_by_symmetry": 15, "strongest_line_cm-1": 204, "strongest_line_percent_of_area": 46, "strongest_line_efficiency_1e-9_per_cm_per_sr": 14000, "total_efficiency_1e-9_per_cm_per_sr": 29000, "lines": [{"frequency_cm-1": 26, "symmetry": "E", "area_percent_of_strongest": null, "kinetic_energy_and_motion": "Ag 66%, Se 32%"}, {"frequency_cm-1": 55, "symmetry": "B", "area_percent_of_strongest": "<1", "kinetic_energy_and_motion": "Ag 90%"}, {"frequency_cm-1": 63, "symmetry": "B", "area_percent_of_strongest": 7, "kinetic_energy_and_motion": "Ag 53%, Se 26%, Ge 19%"}, {"frequency_cm-1": 94, "symmetry": "E", "area_percent_of_strongest": 13, "kinetic_energy_and_motion": "Ag 48%, Se 33%, Ge 17%"}, {"frequency_cm-1": 149, "symmetry": "E", "area_percent_of_strongest": 28, "kinetic_energy_and_motion": "Se 69%, Ag 19%"}, {"frequency_cm-1": 152, "symmetry": "B", "area_percent_of_strongest": 8, "kinetic_energy_and_motion": "Se 76%"}, {"frequency_cm-1": 154, "symmetry": "A", "area_percent_of_strongest": 2, "kinetic_energy_and_motion": "Se 100%"}, {"frequency_cm-1": 155, "symmetry": "E", "area_percent_of_strongest": 13, "kinetic_energy_and_motion": "Se 65%, Ag 32%"}, {"frequency_cm-1": 173, "symmetry": "A", "area_percent_of_strongest": 33, "kinetic_energy_and_motion": "Se 100%"}, {"frequency_cm-1": 176, "symmetry": "B", "area_percent_of_strongest": 5, "kinetic_energy_and_motion": "Se 88%"}, {"frequency_cm-1": 204, "symmetry": "A", "area_percent_of_strongest": 100, "kinetic_energy_and_motion": "Se 100%"}, {"frequency_cm-1": 261, "symmetry": "E", "area_percent_of_strongest": 4, "kinetic_energy_and_motion": "Ge 57%, Se 43%; stretches Ge–Se"}, {"frequency_cm-1": 262, "symmetry": "B", "area_percent_of_strongest": 2, "kinetic_energy_and_motion": "Ge 56%, Se 44%; stretches Ge–Se"}, {"frequency_cm-1": 426, "symmetry": "B", "area_percent_of_strongest": 1, "kinetic_energy_and_motion": "Be 93%; stretches Be–Se"}, {"frequency_cm-1": 463, "symmetry": "E", "area_percent_of_strongest": "<1", "kinetic_energy_and_motion": "Be 94%; stretches Be–Se"}], "optical_modes_by_where_symmetry_allows_them": {"Raman": "3A", "Raman and infrared": "6B + 6E"}, "mean_electronic_permittivity": 8.03}, "ground_state": {"method": "r²SCAN", "program": "dft", "energy_above_hull_meV_per_atom": 8, "magnetic_order": "none"}, "notes_on_the_results": {"notes": ["Its lines under 50 cm⁻¹ aren't counted among the strongest, in the shares or in the efficiencies. They lie close to the laser's own line, and their areas go nearly as the inverse square of an unsure frequency. As calculated, and in percent of the strongest line above 50 cm⁻¹, the area is 1 at 26 cm⁻¹.", "With a least direct gap of only 1.13 eV in r²SCAN, the Raman strengths are rough, and in our test a gap of 1.2 eV gave ZnO the wrong strongest line. They grow fast as a gap narrows, so any error in the gap shows in them, and a laser of 2.33 eV that is near the real gap, or above it, gives other strengths, by resonance.", "Polar modes are given at their transverse frequencies, with only the Raman area that is scattered within about 15 cm⁻¹ of those. Their longitudinal and oblique waves scatter at other frequencies, up to 480 cm⁻¹, and are left out of the lines, the total and the shares."]}, "run_times": {"this_property": ["r²SCAN DFPT Γ-point phonons, permittivity and Born charges with their ground state (8 atoms, 128 k-points, 432-point k-mesh for the density and further k-points of its own for the field's response): 1.7 min on 16 vCPUs (Intel Xeon).", "r²SCAN DFPT Raman tensors and χ⁽²⁾ with their ground state (8 atoms, 4×4×4 k-mesh, 9×9×9 k-mesh for the density and further k-points of its own for the field's response): 6.1 min on 16 vCPUs (AMD EPYC).", "Together these used 2.1 vCPU-hours."]}}